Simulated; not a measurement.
{"formula": "YFe3", "space_group": "R-3m", "property": "relaxed structure and ground state", "method": {"name": "PBEsol", "program": "VASP 6.6.1", "in_general": "The crystal is relaxed with density functional theory in VASP, a plane-wave PAW code, using PBEsol, a GGA functional, with spin. DFT starts from a learned potential's guess (PET-MAD or PET-OMat) where that lies near the starting structure, and from the starting structure too where the guess goes far. A few collinear magnetic orders are tried wherever a moment survives, and the relaxation keeps the starting symmetry unless such an order lowers it. All this is at 0 K, for perfectly ordered crystals, without zero-point energy, spin–orbit coupling, a Hubbard U or long-range dispersion forces. VASP gives the energies, forces and stresses, and our own optimiser moves the atoms and the cell, with the stress corrected for the finite cutoff."}, "structure": {"cell": {"a": 4.981, "c": 23.815}, "sites": [["Y", "3a", 0, 0, 0], ["Y", "6c", 0, 0, 0.1418], ["Fe", "3b", 0, 0, 0.5], ["Fe", "6c", 0, 0, 0.3327], ["Fe", "18h", 0.1666, 0.8334, 0.4142]], "relaxed_in": "PBEsol", "starting_structure": "a calculated one from the Materials Project", "before_relaxation": {"space_group": "R-3m", "cell": {"a": 5.147, "c": 24.315}, "sites": [["Y", "3a", 0, 0, 0], ["Y", "6c", 0, 0, 0.142], ["Fe", "3b", 0, 0, 0.5], ["Fe", "6c", 0, 0, 0.3326], ["Fe", "18h", 0.166, 0.834, 0.4143]]}}, "values": {"volume_Å3_per_atom": 14.21, "density_g_per_cm3": 7.49, "formation_energy_eV_per_atom": -0.043, "band_gap_eV": 0.0, "magnetic_order": "ferromagnetic", "net_spin_moment_μB_per_formula_unit": 4.81, "largest_atomic_spin_moment_μB": 1.95}, "notes_on_the_results": {"notes": ["Relaxed YFe₃: space group R-3m, 12 atoms in the primitive cell, 14.21 Å³ per atom, 7.49 g/cm³", "Neighbours: Y1 has 18 Fe (6 at 2.88 and 12 at 3.15 Å) and 2 Y at 3.38 Å. Y2 has 12 Fe (6 at 2.88, 3 at 2.94 and 3 at 3.00 Å) and 4 Y (3 at 3.11 and 1 at 3.38 Å). Fe1 has 6 Fe at 2.50 Å and 6 Y at 2.94 Å [icosahedron]. Fe2 has 9 Fe (3 at 2.39, 3 at 2.42 and 3 at 2.88 Å) and 3 Y at 2.88 Å. Fe3 has 7 Fe at 2.39 to 2.50 Å and 5 Y (2 at 2.88, 1 at 3.00 and 2 at 3.15 Å) [icosahedron].", "Formation energy: −0.043 eV per atom, from hcp Y (space group P6_3/mmc) and hcp Fe (space group P6_3/mmc, antiferromagnetic in PBEsol, unlike the real metal; PBEsol puts this form 36 meV per atom lower than bcc Fe).", "Magnetism: ferromagnetic, with a net moment of 4.81 μB per formula unit (μ₀M = 0.986 T). The moments within atomic spheres, whose radii are about 0.4 of each atom's shortest bond and so grow with it, are Y1 −0.16, Y2 −0.23, Fe1 1.75, Fe2 1.95, Fe3 1.70 μB.", "This is the lowest state found from 19 collinear starts. On the structure relaxed from parallel spins, rougher runs with fewer k-points give the states these energies in meV per Fe, by the share of Fe2–Fe3 pairs that are opposed: parallel, 0; none at 2.39 Å and all at 2.42 Å, +43; all at 2.39 Å and none at 2.42 Å, +56; all at 2.39 Å and all at 2.42 Å, +66. With each relaxed and with the full k-points, the best other state lies 38 meV per Fe higher. The list leaves out further states, from +68 up.", "Band gap (PBEsol): none, so it is a metal. The density of states at the Fermi level, averaged over about 0.1 eV, is 0.87 per eV per atom. Its spin polarisation is 2%, in favour of the majority spin."]}, "run_times": {"this_calculation": ["VASP, PBEsol single point, 16 runs (12 atoms): from 75 s (32 k-points, spin-polarised, light settings) to 6.2 min (196 k-points, spin-polarised, light settings) on 16 vCPUs, summing to 57 min.", "VASP, PBEsol single point, 8 runs (24 atoms, spin-polarised): from 7.4 min (98 k-points, light settings) to 28 min (128 k-points) on 32 vCPUs, summing to 1.9 h.", "The learned potential PET-OMat, finite-difference Hessian to precondition DFT's relaxation, 4 runs: from 12 s (24 atoms) to 13 s (12 atoms) on 4 vCPUs, summing to 51 s.", "VASP, PBEsol relaxation, 2 runs (12 atoms, 108 k-points, spin-polarised): 9.1 min (4 steps) and 9.9 min (5 steps) on 16 vCPUs (Intel Xeon).", "VASP, PBEsol relaxation, 2 runs (24 atoms, 100 k-points, spin-polarised): 86 min (9 steps) and 1.7 h (12 steps) on 32 vCPUs (AMD EPYC).", "VASP, PBEsol single point with band energies (12 atoms, 256 k-points, bands at 88 k-points, spin-polarised): 12 min on 16 vCPUs (Intel Xeon).", "Together these used 185 vCPU-hours."]}}